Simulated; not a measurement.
{"formula": "BaRu2O6", "space_group": "P-31m", "property": "surface energy and band edges", "of": {"face": "(1 0 -1 1)", "termination": "2 O, with Ru at 0.50 Å beneath it as cut"}, "method": {"name": "r²SCAN on a slab, with HSE06 for the band edges that are marked so", "program": "dft", "known_error": "Magnets with a gap are untested, and on ten faces of other crystals ionisation energies were on average 0.8 eV too low in r²SCAN and 0.4 eV off in HSE06, and up to 1.7 and 1.1 too low."}, "notes": ["The slab was started in the crystal's magnetic order, and no other was tried at the face.", "The band edges are the crystal's own, and leave out the face's states in the gap.", "The moments are sizes, for each element's outermost atoms, however deep those lie. Each is within a sphere whose radius is about 0.4 of its atom's shortest bond, so a change in that bond at the face changes the value by that alone.", "The cut breaks 5.3 Ba–O (2.68 Å) and 5.3 Ru–O (1.94 Å) bonds per nm², for the two new faces together.", "The slab's atoms weren't shaken in DFT, so any distortion that orders the orbitals at the face may have been missed. In our tests with a U on six faces whose ions have a choice of orbitals, shaking lowered two surface energies, by 12 and 23%.", "The slab is bare and stoichiometric. A learned potential (PET-OMat) chose its cut and starting positions, from which r²SCAN relaxed it, with its middle held. A reconstruction may have been missed.", "The remaining notes are on the crystal's structure and ground state.", "r²SCAN can choose the wrong magnetic order, or give one to a crystal that really has none."], "caution": "The crystal's structure or ground state is in some doubt; see the notes after the results.", "structure": {"cell": {"a": 5.248, "c": 5.636}, "sites": [["Ba", "1a", 0, 0, 0], ["Ru", "2d", "1/3", "2/3", 0.5], ["O", "6k", 0.385, 0, 0.3123]], "relaxed_in": "r²SCAN", "starting_structure": "a calculated one from the Open Quantum Materials Database", "slab": {"atoms": 45, "thickness_A": 17.7, "surface_cell": {"a": 5.25, "b": 7.7, "gamma": 70.1}}}, "values": {"surface_energy_J_per_m2": 0.75, "ionisation_energy_eV": 5.71, "electron_affinity_eV": 4.8, "ionisation_energy_hse06_eV": 6.75, "electron_affinity_hse06_eV": 4.55, "gap_at_face_eV": 0.55, "filled_surface_states_above_valence_top_eV": 0.36, "tensile_surface_stress_averaged_over_directions_N_per_m": 0.1, "outer_atoms_move_out_from_slab_middle_A": {"O": {"least": -0.1, "greatest": 0.15}}, "moment_within_spheres_of_topmost_atoms_μB": {"Ru": 0.33}, "their_moment_within_spheres_in_the_crystal_μB": {"Ru": 1.38}}, "ground_state": {"method": "r²SCAN", "program": "dft", "energy_above_hull_meV_per_atom": 0, "magnetic_order": "antiferromagnetic"}, "notes_on_the_results": {"notes": ["The remaining notes are on the crystal's structure and ground state.", "Without a U, the gap in r²SCAN of a compound with moments on an open d shell can be several times too narrow.", "The ground state leaves out spin–orbit coupling, which is strong on Ru, and can change or remove the moments, and with them the order and any gap."]}, "run_times": {"this_property": ["The learned potential PET-OMat, first guess at the structure, which DFT may not use (9 atoms): 11 s on 4 vCPUs (AMD EPYC).", "The learned potential PET-OMat, screening and relaxations of candidate slabs, 3 runs (at most 96 atoms): from 68 s (1 face) to 9.8 min (13 faces) on 16 vCPUs (AMD EPYC), summing to 13 min.", "r²SCAN relaxation in a fixed cell, 6 runs (spin-polarised, cell with vacuum): from 56 s (36 atoms, 15 k-points, 5 steps) to 2.1 min (36 atoms, 12 k-points, 10 steps) on 16 vCPUs (AMD EPYC), summing to 9.3 min.", "r²SCAN single point, 10 runs (spin-polarised): from 24 s (27 atoms, 12 k-points, cell with vacuum) to 91 s (45 atoms, 24 k-points, cell with vacuum) on 16 vCPUs (AMD EPYC), summing to 9.6 min.", "r²SCAN single point, 2 runs (9 atoms, spin-polarised): 61 s (240 k-points) and 69 s (260 k-points) on 4 vCPUs (Intel Xeon).", "r²SCAN single point with band energies, 3 runs (spin-polarised, cell with vacuum): from 2.3 min (54 atoms, 20 k-points, bands at 18 k-points) to 2.9 min (45 atoms, 24 k-points, bands at 29 k-points) on 16 vCPUs (AMD EPYC), summing to 7.7 min.", "r²SCAN single point with band energies, 2 runs (9 atoms, bands at 1 k-point, spin-polarised): 13 s (4×4×4 k-mesh) and 18 s (180 k-points) on 4 vCPUs (Intel Xeon).", "HSE06 single point with band energies (9 atoms, 4×4×4 k-mesh, bands at 3 k-points, spin-polarised): 31 s on 16 vCPUs (AMD EPYC).", "HSE06 single point, 3 runs (spin-polarised, cell with vacuum): from 25 min (27 atoms, 12 k-points) to 36 min (36 atoms, 8 k-points) on 16 vCPUs (AMD EPYC), summing to 90 min.", "Together these used 35 vCPU-hours.", "These runs were for 3 cuts of its faces together."]}}